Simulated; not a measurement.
{"formula": "Ag7ZnAl4", "space_group": "C2/m", "property": "orbital make-up of the electronic states", "method": {"name": "r²SCAN, with Löwdin's projections of the states", "program": "our DFT code", "known_error": "In our tests on 61 crystals, our DFT code and VASP agreed within 0.05 eV on a centre and 1 point on a share nine times in ten, but another choice of orbitals often changes a share by 10 to 60% of itself, and typically moves a centre by 0.1 eV, or by 0.3 for an early metal's d and 0.7 for a metal's p."}, "notes": ["Our DFT code projects the states on free atoms' orbitals, made orthogonal by Löwdin's method, and our own script averages over energy, so counts and shares are approximate.", "A shell's centre is the mean energy of the middle 80% of its filled states, over all its element's atoms, and its marks are the means around their 10% and 90% points. Its count includes its share of the bonds, so a formally empty shell has one too.", "In our tests against measurement (in arXiv:1505.05245 and arXiv:2007.11150), r²SCAN put the d states of Zn and Cd 1.6 to 3.2 eV too high.", "Energies are from the Fermi level, and states are counted down to −12 eV, or −17 for Zn 3d and Al 3p. A shell may have gaps between its marks, so its centre is a mean and needn't be a level. Weight in a distant band can pull a mark far out, and the centre too.", "Densities of states are of both spins, and are converged to about 5%, except beside narrow peaks and in dips. Those at the Fermi level are averaged over about 0.1 eV, so beside a steep edge they take in its tail.", "The rest of the states lies in shells that aren't named, such as most elements' outer s, or in no orbital, as between the atoms. Most metals' empty p shells aren't projected on, so their neighbours' counts and shares take in part of that weight."], "structure": {"cell": {"a": 8.469, "b": 4.164, "c": 11.254, "beta": 101.63}, "sites": [["Ag", "2a", 0, 0, 0], ["Ag", "4i", 0.0035, 0, 0.7419], ["Ag", "4i", 0.3322, 0, 0.5815], ["Ag", "4i", 0.3338, 0, 0.8397], ["Zn", "2c", 0, 0, 0.5], ["Al", "4i", 0.3326, 0, 0.3358], ["Al", "4i", 0.3333, 0, 0.0851]], "relaxed_in": "r²SCAN", "starting_structure": "a calculated one from the Alexandria database"}, "values": {"filled_shells": {"Ag 4d": {"electrons_per_atom": 9.8, "centre_eV": -5.78, "lower_mark_eV": -7.0, "upper_mark_eV": -4.5}, "Zn 3d": {"electrons_per_atom": 10.0, "centre_eV": -8.07, "lower_mark_eV": -8.3, "upper_mark_eV": -7.1}, "Al 3p": {"electrons_per_atom": 2.7, "centre_eV": -3.89, "lower_mark_eV": -7.7, "upper_mark_eV": -0.7}}, "states_at_the_fermi_level_per_eV_per_atom": 0.21, "mean_states_per_eV_per_atom_in_ranges_from_the_fermi_level": {"−1.5 to 0 eV": 0.26, "−0.3 to 0 eV": 0.23, "0 to 0.3 eV": 0.2, "0 to 1.5 eV": 0.28}, "shares_at_the_fermi_level_percent": {"Al 3p": 51, "Ag 4d": 11, "the rest": 38}, "states_at_the_fermi_level_per_eV_per_atom_of_its_element": {"Ag 4d": 0.04, "Zn 3d": 0.005, "Al 3p": 0.33}}, "ground_state": {"method": "r²SCAN", "program": "our DFT code", "energy_above_hull_meV_per_atom": 31, "magnetic_order": "none"}, "notes_on_the_results": {"notes": ["Within 1.5 eV of the Fermi level the density of states, per eV and atom and averaged over about 0.1 eV, is highest (0.34) at the upper end of that range. Within 1.5 eV of the Fermi level it is lowest (0.20) at +0.20 eV."]}, "run_times": {"this_property": ["Our DFT code, r²SCAN single point with density of states (12 atoms, 400 k-points, 1,944-point k-mesh for the density of states): 53 s on 16 vCPUs (AMD EPYC)."]}}